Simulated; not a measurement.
{"formula": "BaCoO2", "space_group": "P3_121", "property": "surface energy and band edges", "of": {"face": "(0 1 -1 1)", "terminations": ["half a plane of Co, with O at 0.47 Å beneath it as cut", "half a plane of Co, with O at 0.47 Å beneath it as cut"]}, "method": {"name": "r²SCAN+U (U = 2.3 eV on Co) on a slab", "program": "dft", "known_error": "Magnets with a gap are untested, and on ten faces of other crystals ionisation energies were on average 0.8 eV too low in r²SCAN and 0.4 eV off in HSE06, and up to 1.7 and 1.1 too low. No slab in those tests had a U."}, "notes": ["The band edges are the crystal's own, and leave out the face's states in the gap, which either side may hold.", "The moments are sizes, for each element's outermost atoms, however deep those lie. Each is within a sphere whose radius is about 0.4 of its atom's shortest bond, so a change in that bond at the face changes the value by that alone.", "The cut leaves half of one plane on each side, and a face that ends in a whole plane can have very different values.", "The cut breaks 16.1 Ba–O (2.67 to 3.26 Å) and 8.0 Co–O (1.93 to 2.02 Å) bonds per nm², for the two new faces together.", "The slab's two sides end in the same planes, but their atoms may lie differently, so its energy and stress are their means, and any pair of numbers has one for each.", "The slab is bare and stoichiometric. A learned potential (PET-OMat) chose its cut and starting positions, from which r²SCAN+U relaxed it, with its middle held. A reconstruction may have been missed.", "The remaining notes are on the crystal's structure and ground state.", "In our tests on oxides, the gap in r²SCAN with a U missed measured ones by 0.5 eV on average, and was about as often too wide as too narrow.", "r²SCAN+U can choose the wrong magnetic order, or give one to a crystal that really has none."], "caution": "Some of these results are doubtful; see the notes after them.", "structure": {"cell": {"a": 5.886, "c": 6.731}, "sites": [["Ba", "3a", 0.346, 0, "1/3"], ["Co", "3b", 0.4152, 0, "5/6"], ["O", "6c", 0.1258, 0.7001, 0.959]], "relaxed_in": "r²SCAN+U (U = 2.3 eV on Co)", "starting_structure": "a calculated one from the Materials Project", "slab": {"atoms": 120, "thickness_A": 20.3, "surface_cell": {"a": 5.89, "b": 16.89, "gamma": 90.0}}}, "values": {"mean_surface_energy_J_per_m2": 0.96, "ionisation_energy_eV": [3.84, 4.02], "electron_affinity_eV": [1.93, 2.11], "filled_surface_states_above_valence_top_eV": 0.2, "empty_surface_states_below_conduction_bottom_eV": 0.63, "mean_tensile_surface_stress_averaged_over_directions_N_per_m": -0.3, "outer_atoms_move_out_from_slab_middle_A": [{"Co": -0.74}, {"Co": -0.72}], "moment_within_spheres_of_topmost_atoms_μB": [{"Co": 0.0}, {"Co": 1.72}], "their_moment_within_spheres_in_the_crystal_μB": [{"Co": 2.38}, {"Co": 2.38}]}, "ground_state": {"method": "r²SCAN+U", "program": "dft", "energy_above_hull_meV_per_atom": 0, "magnetic_order": "antiferromagnetic"}, "notes_on_the_results": {"notes": ["Those differ slightly, which adds to the error of any difference between the runs, and can by itself fail a check.", "The slab was started in the crystal's magnetic order, and no other was tried at the face. Some Co atoms near a face lost over 1.5 μB. That may be real, but the run may also have settled in a higher state, which would make its values false.", "A calculation of the band edges in HSE06 failed.", "In the slab's middle, the orbitals that have a U started from the crystal's own filling. Near its faces they went on from a thinner slab's, which had started from that too. The free atoms were slightly shaken. Some or all of the outer Co ions ended in another filling than the crystal's. The outer ions' other fillings weren't searched, and one may lie lower.", "Another cut of this face gives 0.81 J/m²."]}, "run_times": {"this_property": ["The learned potential PET-OMat, first guess at the structure, which DFT may not use (24 atoms): 13 s on 4 vCPUs (Intel Xeon).", "The learned potential PET-OMat, screening and relaxations of candidate slabs, 4 runs: from 76 s (at most 96 atoms, 1 face) to 4.2 min (at most 96 atoms, 10 faces) on 16 vCPUs (AMD EPYC), summing to 11 min.", "r²SCAN+U relaxation in a fixed cell, 14 runs (spin-polarised): from 33 s (24 atoms, 36 k-points, 5 steps) to 14 min (144 atoms, 3 k-points, cell with vacuum, 6 steps) on 16 vCPUs, summing to 90 min.", "r²SCAN+U single point, 3 runs (24 atoms, spin-polarised): from 40 s (36 k-points) to 1.7 min (48 k-points) on 4 vCPUs, summing to 3.0 min.", "r²SCAN+U single point, 19 runs (spin-polarised, cell with vacuum): from 26 s (48 atoms, 3 k-points) to 8.7 min (120 atoms, 8 k-points) on 16 vCPUs, summing to 53 min.", "r²SCAN+U single point with band energies, 6 runs (spin-polarised, cell with vacuum): from 9.0 min (72 atoms, 8 k-points, bands at 22 k-points) to 55 min (120 atoms, 8 k-points, bands at 22 k-points) on 16 vCPUs (Intel Xeon), summing to 2.5 h.", "r²SCAN+U single point with band energies (24 atoms, 36 k-points, bands at 1 k-point, spin-polarised): 35 s on 4 vCPUs (Intel Xeon).", "HSE06 single point (24 atoms, 36 k-points, spin-polarised): 77 s on 16 vCPUs (Intel Xeon).", "HSE06 single point, out of memory (96 atoms, 3 k-points, spin-polarised, cell with vacuum): 11 s on 16 vCPUs (AMD EPYC).", "HSE06 single point, 2 runs (48 atoms, 3 k-points, spin-polarised, cell with vacuum): 42 min to 2.5 h each on 16 vCPUs (AMD EPYC).", "HSE06 single point (72 atoms, 3 k-points, spin-polarised, cell with vacuum): 5.3 h on 32 vCPUs (Intel Xeon).", "r²SCAN+U single point, with its SCF unconverged (72 atoms, 8 k-points, spin-polarised, cell with vacuum): 34 min on 16 vCPUs (Intel Xeon).", "r²SCAN+U single point (72 atoms, 8 k-points, spin-polarised, cell with vacuum): 2.8 h on 32 vCPUs (Intel Xeon).", "HSE06 single point, with its SCF unconverged, 3 runs (48 atoms, 3 k-points, spin-polarised, cell with vacuum): 8.9 to 14 min each on 16 vCPUs, summing to 34 min.", "HSE06 single point, with its SCF unconverged (72 atoms, 3 k-points, spin-polarised, cell with vacuum): 14 min on 32 vCPUs (Intel Xeon).", "r²SCAN+U relaxation in a fixed cell, with its SCF unconverged (72 atoms, 3 k-points, spin-polarised, cell with vacuum): 16 min on 16 vCPUs (Intel Xeon).", "r²SCAN+U relaxation in a fixed cell (72 atoms, 3 k-points, spin-polarised, cell with vacuum, 14 steps): 4.7 h on 32 vCPUs (Intel Xeon).", "HSE06 single point, unfinished (72 atoms, 3 k-points, spin-polarised, cell with vacuum): 5.0 h on 32 vCPUs (Intel Xeon).", "Together these used 732 vCPU-hours.", "These runs were for 6 cuts of its faces together."]}}